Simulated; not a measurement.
{"formula": "LaNb4S8", "space_group": "C2/m", "property": "relaxed structure and formation energy", "method": {"name": "r²SCAN", "program": "dft", "known_error": "On compounds other than oxides and halides in our tests, it missed measured formation enthalpies by 0.06 eV per atom and volumes by 1.6% on average. Its competing phases and elements may have used any of our builds. Put on one zero, their energies agreed within 0.13 meV per atom in nine of ten, but about one magnetic run in fifty ended in another state."}, "notes": ["A learned potential took the relaxation's first steps, and DFT finished it. No distortion of lower symmetry was looked for, except any that an order of spins or orbitals brings, so the crystal may be unstable against one.", "In our tests the cohesive energies of 22 transition metals missed by 0.4 eV per atom on average, and a compound carries its elements' errors in proportion.", "A label such as Nb1 counts that element's sites, in the structure's order.", "Our list of phases has no other structure of this formula, so none was compared."], "caution": "Some of these results are doubtful; see the notes after them.", "structure": {"cell": {"a": 11.881, "b": 6.938, "c": 8.856, "beta": 127.45}, "sites": [["La", "2a", 0, 0, 0], ["Nb", "4h", 0, 0.2961, 0.5], ["Nb", "4i", 0.2805, 0, 0.5112], ["S", "4i", 0.0063, 0, 0.3253], ["S", "4i", 0.4639, 0, 0.2462], ["S", "8j", 0.2344, 0.2511, 0.2834]], "relaxed_in": "r²SCAN", "before_relaxation": {"source": "a calculated one from the Alexandria database", "space_group": "C2/m", "cell": {"a": 11.858, "b": 6.94, "c": 8.921, "beta": 127.6}, "sites": [["La", "2a", 0, 0, 0], ["Nb", "4h", 0, 0.2938, 0.5], ["Nb", "4i", 0.2754, 0, 0.5072], ["S", "4i", 0.0012, 0, 0.3204], ["S", "4i", 0.4654, 0, 0.2486], ["S", "8j", 0.2326, 0.2522, 0.2807]]}}, "values": {"formation_energy_eV_per_atom": -1.467, "energy_above_hull_meV_per_atom": 98, "cohesive_energy_eV_per_atom": 5.57, "band_gap_eV": 0.0, "states_at_fermi_level_per_eV_per_atom": null, "unenhanced_sommerfeld_coefficient_mJ_per_K2_per_mol_of_atoms": null, "density_g_per_cm3": 4.4, "volume_Å3_per_atom": 22.29, "magnetic_order": "antiferromagnetic", "kind_of_order_is_decided_in_this_method": true, "net_moment_μB_per_formula_unit": 0.0, "dimensions_of_bonding": 3, "is_polar": false, "nearest_neighbours_Å": {"Nb–S": 2.43, "La–S": 2.84}, "neighbours": {"La": "6 S (2 at 2.84 and 4 at 2.93 Å)", "Nb1": "6 S (2 at 2.46, 2 at 2.53 and 2 at 2.60 Å) and 3 Nb (1 at 2.83 and 2 at 3.02 Å) [NbS₆ octahedron, angles 76 to 110°]", "Nb2": "6 S at 2.43 to 2.61 Å and 2 Nb at 3.02 Å [NbS₆ octahedron, angles 81 to 105°]", "S1": "3 Nb (2 at 2.60 and 1 at 2.61 Å) and 1 La at 2.84 Å", "S2": "3 Nb (1 at 2.43 and 2 at 2.46 Å)", "S3": "3 Nb (1 at 2.46, 1 at 2.53 and 1 at 2.59 Å) and 1 La at 2.93 Å"}, "shortest_distances_of_other_pairs_Å": {"La–Nb": 3.64}, "lowest_mixture_of_other_formulas": [{"formula": "Nb3S5", "space_group": "P1", "share_of_atoms": 0.607, "formation_energy_eV_per_atom": -1.31, "structure_is_from": "the Materials Project"}, {"formula": "La8Nb7S22", "space_group": "Ccc2", "share_of_atoms": 0.356, "formation_energy_eV_per_atom": -2.033, "structure_is_from": "the Materials Project"}, {"formula": "Nb25S48", "space_group": "Cm", "share_of_atoms": 0.037, "formation_energy_eV_per_atom": -1.236, "structure_is_from": "the Materials Project"}], "energy_above_that_mixture_meV_per_atom": 98}, "notes_on_the_results": {"notes": ["The hull is built from a list of measured and predicted phases of these elements, in the same method. Most of those were relaxed by a learned potential and then loosely by DFT, which in a few left the potential's cell as it was. Unlike the crystal, the competing phases and elements weren't searched for opposed orders of spins that no one atom holds, which could lower some of them.", "Through its 6 S, La shares faces with 2 Nb, and corners with 12 Nb. Through its 6 S, Nb1 shares edges with 6 Nb, and corners with 4 La. Through its 6 S, Nb2 shares a face with 1 La, edges with 6 Nb, and corners with 2 La.", "The formation energy is relative to double hcp La, bcc Nb and orthorhombic S₈.", "Each spin is spread over several atoms or lies between them. The spin density's absolute value adds up to 1.09 μB per formula unit, and the moments within atomic spheres, without their signs, to 0.53. The state that counts as parallel spins has a net moment of 0.83 μB per formula unit, though part of that state's own spin density is opposed, so that its absolute value adds up to 1.16. DFT often gives a metal weak moments that the real one lacks, so this one's may not be real.", "Any gap is under 0.05 eV, as the valence and conduction bands touch or nearly do.", "Its bands, in r²SCAN, touch or overlap only slightly, and that functional can close a real gap.", "No value is given for the states at the Fermi level or the Sommerfeld coefficient, since the states vary too steeply with energy there for an average to describe them."]}, "run_times": {"relaxation_and_ground_state": ["The learned potential PET-MAD, first guess at the structure, which DFT may not use (13 atoms): 16 s on 4 vCPUs (Intel Xeon).", "r²SCAN single point, 2 runs (13 atoms): 12 s (100 k-points, light settings) and 16 s (36 k-points, spin-polarised) on 4 vCPUs (Intel Xeon).", "r²SCAN single point, 14 runs: from 5 s (13 atoms, 100 k-points, spin-polarised, light settings) to 45 s (13 atoms, 294 k-points, spin-polarised) on 16 vCPUs (AMD EPYC), summing to 3.7 min.", "r²SCAN relaxation, 2 runs (13 atoms, 144 k-points): 12 s (5 steps) and 27 s (spin-polarised, 6 steps) on 16 vCPUs (AMD EPYC).", "r²SCAN single point, 14 runs (spin-polarised): from 32 s (26 atoms, 24 k-points, light settings) to 6.0 min (26 atoms, 147 k-points) on 4 vCPUs (Intel Xeon), summing to 22 min.", "r²SCAN single point with band energies, 2 runs (26 atoms, 147 k-points, spin-polarised): 47 s (bands at 38 k-points) and 3.4 min (bands at 128 k-points) on 16 vCPUs (Intel Xeon).", "Together these used 3.8 vCPU-hours."]}}